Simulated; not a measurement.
{"material": "Zn₀.₈₁₂₅Mg₀.₁₈₇₅S₀.₃₁₂₅Se₀.₆₈₇₅/In₀.₃₁₂₅Ga₀.₆₈₇₅P₀.₉₃₇₅Sb₀.₀₆₂₅ on Ge(110)", "family": "junctions between semiconductors of different families", "design": {"substrate": "Ge", "face": "110", "first": "Zn0.8125Mg0.1875S0.3125Se0.6875", "second": "In0.3125Ga0.6875P0.9375Sb0.0625"}, "junction": "Zn₀.₈₁₂₅Mg₀.₁₈₇₅S₀.₃₁₂₅Se₀.₆₈₇₅/In₀.₃₁₂₅Ga₀.₆₈₇₅P₀.₉₃₇₅Sb₀.₀₆₂₅ on Ge(110)", "substrate": "Ge", "face": "110", "method": "VASP. Each layer is strained to the substrate's lattice and relaxed in r²SCAN+rVV10. Its band edges are HSE06's, plus the shift that spin–orbit coupling gives the valence edge in r²SCAN. A superlattice of the two, relaxed in r²SCAN, lines them up. An alloy's conduction edge is the centre of its lowest unfolded valley. Its valence edge comes from the centre of its cell's three top levels, split again by the standard three-band formula, with its parents' calculated splitting under this strain and the cell's own strength of spin–orbit coupling.", "check_against_measurements": {"summary": "Against 14 measured junctions between families, the barrier for holes missed by 0.38 eV on average and by up to 0.75. Ten have germanium or its tin alloy as one side, six of them from one laboratory, and all ten steps came out too large in size. Only two join a III–V to a II–VI, and both came out about 0.2 eV too small. The other two, with silicon and copper chloride, came out 0.6 eV too small, and silicon-rich layers were left out of these rules after that was seen. Ten were measured on (001), where the offset depends on the interface's make-up, and all were calculated on (110). Barriers for electrons missed by 0.34 on average, their changes were no better than predicting none, and the gaps weren't scored.", "properties": {"barrier for holes": {"bar": "missed, with values 0.38 eV off on average against a bar of 0.34, though its error in a change is 0.17 where predicting no change has 0.49", "least_change_taken_as_resolved": "0.65 eV"}}, "failed": {"barrier for electrons": "an error in a change of 0.34 eV, against a bar of 0.17 and 0.33 for predicting no change"}}, "limits": "The atoms are at rest and the interfaces abrupt. Each layer is taken as coherent and uniform, whether or not it could be grown so. This method's gaps are mostly too small, by up to about 0.3 eV in cubic III–V compounds, 0.5 in cubic II–VI ones and 0.9 in ZnO, so it can close a narrow gap that is really open. Real interfaces between families mix and dope each other, which is left out. Against the centre of the top levels in cells of 256 atoms, in r²SCAN without spin–orbit coupling, an alloy's valence edge was mostly within 0.04 eV, but up to 0.12 too low in alloys of very unlike anions, whose highest, partly localised level lay up to 0.18 above it. The small cell also mixes the valleys, so the conduction edge can lie 0.3 eV above the cell's lowest level, and is then uncertain by about 0.1.", "definition": "A barrier is the step in energy that a carrier meets in passing from the first layer into the second, as the mean of the superlattice's two interfaces. For electrons it is the second layer's conduction edge less the first's, and for holes the first layer's valence edge less the second's.", "barriers_eV": {"HSE06": {"electrons": 0.028, "holes": -0.967}, "HSE06 with spin–orbit coupling": {"electrons": 0.028, "holes": -0.932}}, "alignment_as_calculated": "of type II, with electrons in the first layer and holes in the second, whose edges lie 1.71 eV apart, though its smaller barrier is near enough to zero for the method's error to change the type", "first_layer": {"material": "Zn0.8125Mg0.1875S0.3125Se0.6875", "cell": "one special quasirandom structure of 32 atoms", "unstrained_a_by_Vegards_law_A": 5.614, "mean_strain_in_plane_percent": 0.64, "strain_along_growth_axis_percent": -0.42, "mean_tensile_stress_in_plane_GPa": 0.9, "mean_bond_lengths_A": {"Mg–S": 2.436, "Mg–Se": 2.543, "Zn–S": 2.364, "Zn–Se": 2.45}, "band_gap_eV": {"HSE06": 2.727, "HSE06 with spin–orbit coupling": 2.642}, "HSE06_valleys_above_conduction_edge_eV": {"Γ": [0.0], "X": [1.22, 1.22, 1.18], "L": [1.23, 1.22, 1.33, 1.34], "Δ": [1.36, 1.36, 1.32]}, "splitting_of_top_two_valence_bands_from_its_parents_under_this_strain_eV": 0.045, "small_cells_own_highest_level_above_the_valence_edge_eV": 0.016, "structure_before_relaxing": {"cell_A": [[7.99, 0.0, 0.0], [0.0, 11.3, 0.0], [0.0, 0.0, 7.909]], "symbols": ["Zn", "Se", "Zn", "S", "Mg", "S", "Zn", "Se", "Zn", "Se", "Zn", "Se", "Mg", "Se", "Zn", "Se", "Zn", "Se", "Zn", "S", "Zn", "Se", "Zn", "S", "Zn", "Se", "Zn", "Se", "Mg", "S", "Zn", "Se"], "positions_A": [[0.0, 0.0, 0.989], [0.0, 1.412, 2.966], [1.998, 2.825, 2.966], [1.998, 4.238, 0.989], [0.0, 0.0, 4.943], [0.0, 1.412, 6.92], [1.998, 2.825, 6.92], [1.998, 4.238, 4.943], [0.0, 5.65, 0.989], [0.0, 7.062, 2.966], [1.998, 8.475, 2.966], [1.998, 9.888, 0.989], [0.0, 5.65, 4.943], [0.0, 7.062, 6.92], [1.998, 8.475, 6.92], [1.998, 9.888, 4.943], [3.995, 0.0, 0.989], [3.995, 1.412, 2.966], [5.993, 2.825, 2.966], [5.993, 4.238, 0.989], [3.995, 0.0, 4.943], [3.995, 1.412, 6.92], [5.993, 2.825, 6.92], [5.993, 4.238, 4.943], [3.995, 5.65, 0.989], [3.995, 7.062, 2.966], [5.993, 8.475, 2.966], [5.993, 9.888, 0.989], [3.995, 5.65, 4.943], [3.995, 7.062, 6.92], [5.993, 8.475, 6.92], [5.993, 9.888, 4.943]]}, "structure_after_relaxing": {"cell_A": [[7.99, 0.0, 0.0], [0.0, 11.3, 0.0], [0.0, 0.0, 7.906]], "symbols": ["Zn", "Se", "Zn", "S", "Mg", "S", "Zn", "Se", "Zn", "Se", "Zn", "Se", "Mg", "Se", "Zn", "Se", "Zn", "Se", "Zn", "S", "Zn", "Se", "Zn", "S", "Zn", "Se", "Zn", "Se", "Mg", "S", "Zn", "Se"], "positions_A": [[-0.011, 0.069, 0.925], [-0.01, 1.507, 2.897], [2.019, 2.876, 2.858], [2.012, 4.265, 0.963], [0.0, 0.083, 5.025], [-0.011, 1.523, 7.0], [1.955, 2.816, 7.015], [2.004, 4.139, 4.956], [-0.002, 5.544, 0.974], [-0.005, 7.063, 2.896], [2.007, 8.469, 2.927], [1.99, 9.928, 0.965], [-0.068, 5.57, 4.938], [-0.006, 7.07, 6.973], [2.072, 8.406, 6.953], [2.041, 9.839, 4.959], [4.007, 0.009, 0.983], [4.008, 1.45, 2.947], [5.974, 2.922, 2.921], [5.983, 4.258, 0.965], [3.996, 0.007, 4.941], [4.005, 1.452, 6.929], [6.034, 2.86, 6.957], [5.979, 4.125, 4.959], [4.004, 5.587, 0.931], [4.001, 7.042, 2.902], [5.984, 8.474, 2.924], [6.002, 9.921, 0.967], [4.053, 5.62, 5.024], [4.001, 7.053, 7.0], [5.917, 8.413, 6.958], [5.951, 9.839, 4.959]]}}, "second_layer": {"material": "In0.3125Ga0.6875P0.9375Sb0.0625", "cell": "one special quasirandom structure of 32 atoms", "unstrained_a_by_Vegards_law_A": 5.617, "mean_strain_in_plane_percent": 0.59, "strain_along_growth_axis_percent": -0.42, "mean_tensile_stress_in_plane_GPa": 0.9, "mean_bond_lengths_A": {"Ga–P": 2.386, "Ga–Sb": 2.571, "In–P": 2.527, "In–Sb": 2.705}, "band_gap_eV": {"HSE06": 1.788, "HSE06 with spin–orbit coupling": 1.738}, "HSE06_valleys_above_conduction_edge_eV": {"Γ": [0.0], "L": [0.21, 0.21, 0.29, 0.28], "Δ": [0.3, 0.29, 0.23], "X": [0.31, 0.31, 0.24]}, "splitting_of_top_two_valence_bands_from_its_parents_under_this_strain_eV": 0.045, "small_cells_own_highest_level_above_the_valence_edge_eV": 0.094, "structure_before_relaxing": {"cell_A": [[7.99, 0.0, 0.0], [0.0, 11.3, 0.0], [0.0, 0.0, 7.916]], "symbols": ["In", "P", "Ga", "P", "In", "P", "Ga", "P", "Ga", "P", "Ga", "P", "Ga", "P", "Ga", "P", "Ga", "P", "In", "P", "In", "P", "Ga", "Sb", "Ga", "P", "Ga", "P", "Ga", "P", "In", "P"], "positions_A": [[0.0, 0.0, 0.989], [0.0, 1.412, 2.968], [1.998, 2.825, 2.968], [1.998, 4.238, 0.989], [0.0, 0.0, 4.947], [0.0, 1.412, 6.926], [1.998, 2.825, 6.926], [1.998, 4.238, 4.947], [0.0, 5.65, 0.989], [0.0, 7.062, 2.968], [1.998, 8.475, 2.968], [1.998, 9.888, 0.989], [0.0, 5.65, 4.947], [0.0, 7.062, 6.926], [1.998, 8.475, 6.926], [1.998, 9.888, 4.947], [3.995, 0.0, 0.989], [3.995, 1.412, 2.968], [5.993, 2.825, 2.968], [5.993, 4.238, 0.989], [3.995, 0.0, 4.947], [3.995, 1.412, 6.926], [5.993, 2.825, 6.926], [5.993, 4.238, 4.947], [3.995, 5.65, 0.989], [3.995, 7.062, 2.968], [5.993, 8.475, 2.968], [5.993, 9.888, 0.989], [3.995, 5.65, 4.947], [3.995, 7.062, 6.926], [5.993, 8.475, 6.926], [5.993, 9.888, 4.947]]}, "structure_after_relaxing": {"cell_A": [[7.99, 0.0, 0.0], [0.0, 11.3, 0.0], [0.0, 0.0, 7.91]], "symbols": ["In", "P", "Ga", "P", "In", "P", "Ga", "P", "Ga", "P", "Ga", "P", "Ga", "P", "Ga", "P", "Ga", "P", "In", "P", "In", "P", "Ga", "Sb", "Ga", "P", "Ga", "P", "Ga", "P", "In", "P"], "positions_A": [[0.05, -0.045, 0.988], [0.139, 1.492, 2.956], [2.015, 2.9, 2.944], [2.002, 4.273, 1.005], [0.039, -0.008, 4.963], [0.017, 1.564, 6.956], [2.01, 2.905, 6.951], [2.013, 4.25, 4.929], [0.041, 5.651, 0.987], [0.025, 7.079, 2.925], [2.015, 8.426, 2.928], [2.091, 9.78, 0.972], [0.162, 5.75, 4.93], [0.129, 7.013, 6.949], [2.017, 8.413, 6.96], [2.001, 9.691, 4.961], [3.932, -0.032, 0.992], [3.852, 1.401, 2.862], [5.971, 2.764, 2.822], [5.993, 4.378, 0.908], [3.962, -0.009, 4.96], [3.973, 1.473, 7.045], [5.975, 2.807, 7.064], [5.983, 4.347, 5.015], [3.959, 5.648, 0.987], [3.97, 7.055, 2.939], [5.974, 8.41, 2.943], [5.891, 9.891, 1.078], [3.835, 5.748, 4.929], [3.869, 6.988, 6.938], [5.978, 8.392, 6.936], [5.996, 9.802, 4.847]]}}, "superlattice_before_relaxing": {"cell_A": [[7.99, 0.0, 0.0], [0.0, 11.3, 0.0], [0.0, 0.0, 31.633]], "symbols": ["Zn", "Se", "Zn", "S", "Mg", "S", "Zn", "Se", "Zn", "Se", "Zn", "Se", "Mg", "Se", "Zn", "Se", "Zn", "Se", "Zn", "S", "Zn", "Se", "Zn", "S", "Zn", "Se", "Zn", "Se", "Mg", "S", "Zn", "Se", "Zn", "Se", "Zn", "S", "Mg", "S", "Zn", "Se", "Zn", "Se", "Zn", "Se", "Mg", "Se", "Zn", "Se", "Zn", "Se", "Zn", "S", "Zn", "Se", "Zn", "S", "Zn", "Se", "Zn", "Se", "Mg", "S", "Zn", "Se", "In", "P", "Ga", "P", "In", "P", "Ga", "P", "Ga", "P", "Ga", "P", "Ga", "P", "Ga", "P", "Ga", "P", "In", "P", "In", "P", "Ga", "Sb", "Ga", "P", "Ga", "P", "Ga", "P", "In", "P", "In", "P", "Ga", "P", "In", "P", "Ga", "P", "Ga", "P", "Ga", "P", "Ga", "P", "Ga", "P", "Ga", "P", "In", "P", "In", "P", "Ga", "Sb", "Ga", "P", "Ga", "P", "Ga", "P", "In", "P"], "positions_A": [[7.979, 0.069, 0.925], [7.98, 1.507, 2.897], [2.019, 2.876, 2.858], [2.012, 4.265, 0.963], [0.0, 0.083, 5.025], [7.979, 1.523, 7.0], [1.955, 2.816, 7.015], [2.004, 4.139, 4.956], [7.989, 5.544, 0.974], [7.986, 7.063, 2.896], [2.007, 8.469, 2.927], [1.99, 9.928, 0.965], [7.922, 5.57, 4.938], [7.984, 7.07, 6.973], [2.072, 8.406, 6.953], [2.041, 9.839, 4.959], [4.007, 0.009, 0.983], [4.008, 1.45, 2.947], [5.974, 2.922, 2.921], [5.983, 4.258, 0.965], [3.996, 0.007, 4.941], [4.005, 1.452, 6.929], [6.034, 2.86, 6.957], [5.979, 4.125, 4.959], [4.004, 5.587, 0.931], [4.001, 7.042, 2.902], [5.984, 8.474, 2.924], [6.002, 9.921, 0.967], [4.053, 5.62, 5.024], [4.001, 7.053, 7.0], [5.917, 8.413, 6.958], [5.951, 9.839, 4.959], [7.979, 0.069, 8.831], [7.98, 1.507, 10.803], [2.019, 2.876, 10.764], [2.012, 4.265, 8.869], [0.0, 0.083, 12.93], [7.979, 1.523, 14.906], [1.955, 2.816, 14.92], [2.004, 4.139, 12.862], [7.989, 5.544, 8.88], [7.986, 7.063, 10.802], [2.007, 8.469, 10.833], [1.99, 9.928, 8.871], [7.922, 5.57, 12.844], [7.984, 7.07, 14.878], [2.072, 8.406, 14.858], [2.041, 9.839, 12.865], [4.007, 0.009, 8.889], [4.008, 1.45, 10.853], [5.974, 2.922, 10.827], [5.983, 4.258, 8.871], [3.996, 0.007, 12.847], [4.005, 1.452, 14.835], [6.034, 2.86, 14.863], [5.979, 4.125, 12.865], [4.004, 5.587, 8.837], [4.001, 7.042, 10.808], [5.984, 8.474, 10.83], [6.002, 9.921, 8.872], [4.053, 5.62, 12.93], [4.001, 7.053, 14.905], [5.917, 8.413, 14.864], [5.951, 9.839, 12.865], [0.05, 11.255, 16.8], [0.139, 1.492, 18.768], [2.015, 2.9, 18.756], [2.002, 4.273, 16.817], [0.039, 11.292, 20.775], [0.017, 1.564, 22.768], [2.01, 2.905, 22.762], [2.013, 4.25, 20.74], [0.041, 5.651, 16.798], [0.025, 7.079, 18.736], [2.015, 8.426, 18.74], [2.091, 9.78, 16.783], [0.162, 5.75, 20.741], [0.129, 7.013, 22.76], [2.017, 8.413, 22.771], [2.001, 9.691, 20.773], [3.932, 11.268, 16.804], [3.852, 1.401, 18.673], [5.971, 2.764, 18.633], [5.993, 4.378, 16.719], [3.962, 11.291, 20.771], [3.973, 1.473, 22.856], [5.975, 2.807, 22.876], [5.983, 4.347, 20.827], [3.959, 5.648, 16.799], [3.97, 7.055, 18.75], [5.974, 8.41, 18.755], [5.891, 9.891, 16.889], [3.835, 5.748, 20.741], [3.869, 6.988, 22.75], [5.978, 8.392, 22.748], [5.996, 9.802, 20.659], [0.05, 11.255, 24.71], [0.139, 1.492, 26.678], [2.015, 2.9, 26.666], [2.002, 4.273, 24.727], [0.039, 11.292, 28.685], [0.017, 1.564, 30.678], [2.01, 2.905, 30.673], [2.013, 4.25, 28.651], [0.041, 5.651, 24.709], [0.025, 7.079, 26.647], [2.015, 8.426, 26.65], [2.091, 9.78, 24.694], [0.162, 5.75, 28.652], [0.129, 7.013, 30.671], [2.017, 8.413, 30.682], [2.001, 9.691, 28.683], [3.932, 11.268, 24.714], [3.852, 1.401, 26.584], [5.971, 2.764, 26.544], [5.993, 4.378, 24.63], [3.962, 11.291, 28.682], [3.973, 1.473, 30.767], [5.975, 2.807, 30.786], [5.983, 4.347, 28.737], [3.959, 5.648, 24.71], [3.97, 7.055, 26.661], [5.974, 8.41, 26.666], [5.891, 9.891, 24.8], [3.835, 5.748, 28.651], [3.869, 6.988, 30.66], [5.978, 8.392, 30.658], [5.996, 9.802, 28.569]]}, "superlattice_after_relaxing": {"cell_A": [[7.99, 0.0, 0.0], [0.0, 11.3, 0.0], [0.0, 0.0, 31.633]], "symbols": ["Zn", "Se", "Zn", "S", "Mg", "S", "Zn", "Se", "Zn", "Se", "Zn", "Se", "Mg", "Se", "Zn", "Se", "Zn", "Se", "Zn", "S", "Zn", "Se", "Zn", "S", "Zn", "Se", "Zn", "Se", "Mg", "S", "Zn", "Se", "Zn", "Se", "Zn", "S", "Mg", "S", "Zn", "Se", "Zn", "Se", "Zn", "Se", "Mg", "Se", "Zn", "Se", "Zn", "Se", "Zn", "S", "Zn", "Se", "Zn", "S", "Zn", "Se", "Zn", "Se", "Mg", "S", "Zn", "Se", "In", "P", "Ga", "P", "In", "P", "Ga", "P", "Ga", "P", "Ga", "P", "Ga", "P", "Ga", "P", "Ga", "P", "In", "P", "In", "P", "Ga", "Sb", "Ga", "P", "Ga", "P", "Ga", "P", "In", "P", "In", "P", "Ga", "P", "In", "P", "Ga", "P", "Ga", "P", "Ga", "P", "Ga", "P", "Ga", "P", "Ga", "P", "In", "P", "In", "P", "Ga", "Sb", "Ga", "P", "Ga", "P", "Ga", "P", "In", "P"], "positions_A": [[8.021, 0.09, 0.935], [7.984, 1.449, 2.968], [2.015, 2.811, 2.876], [2.003, 4.191, 0.954], [0.005, 0.002, 5.054], [7.983, 1.477, 6.996], [1.956, 2.78, 7.005], [2.009, 4.118, 4.949], [8.012, 5.553, 0.844], [7.979, 7.016, 2.842], [2.016, 8.398, 2.912], [1.996, 9.879, 0.95], [7.927, 5.544, 4.911], [7.986, 7.02, 6.969], [2.075, 8.355, 6.953], [2.044, 9.771, 4.946], [3.964, 0.08, 0.908], [4.004, 1.394, 2.978], [5.977, 2.859, 3.001], [5.989, 4.22, 1.066], [3.991, -0.05, 4.961], [4.004, 1.407, 6.942], [6.035, 2.816, 6.966], [5.986, 4.104, 4.992], [3.976, 5.556, 0.856], [4.009, 6.982, 2.879], [5.977, 8.434, 2.921], [5.994, 9.963, 1.006], [4.061, 5.587, 5.016], [4.002, 7.002, 7.003], [5.916, 8.361, 6.973], [5.947, 9.78, 4.97], [7.987, 0.023, 8.824], [7.984, 1.467, 10.784], [2.021, 2.839, 10.775], [2.014, 4.22, 8.872], [0.002, 0.029, 12.88], [7.975, 1.519, 14.815], [1.96, 2.846, 14.99], [2.014, 4.101, 12.874], [7.996, 5.511, 8.892], [7.991, 7.012, 10.835], [2.008, 8.424, 10.843], [1.992, 9.876, 8.873], [7.929, 5.529, 12.892], [7.982, 7.103, 14.916], [2.095, 8.434, 14.932], [2.04, 9.793, 12.876], [4.004, -0.034, 8.907], [4.007, 1.405, 10.873], [5.975, 2.875, 10.791], [5.988, 4.223, 8.861], [3.995, -0.043, 12.866], [4.002, 1.383, 14.883], [6.026, 2.902, 14.815], [5.98, 4.098, 12.786], [4.005, 5.543, 8.847], [4.004, 7.003, 10.82], [5.992, 8.429, 10.85], [6.004, 9.875, 8.886], [4.06, 5.576, 12.935], [3.996, 7.026, 14.919], [5.885, 8.477, 14.98], [5.952, 9.792, 12.889], [0.019, 11.225, 16.811], [0.133, 1.551, 18.706], [2.015, 2.967, 18.742], [2.0, 4.337, 16.816], [0.037, 11.362, 20.742], [0.018, 1.606, 22.759], [2.011, 2.943, 22.766], [2.011, 4.283, 20.751], [0.009, 5.659, 16.923], [0.023, 7.13, 18.792], [2.008, 8.486, 18.763], [2.088, 9.802, 16.802], [0.161, 5.782, 20.767], [0.126, 7.058, 22.763], [2.014, 8.462, 22.77], [1.998, 9.754, 20.783], [3.95, 11.213, 16.899], [3.859, 1.462, 18.657], [5.969, 2.835, 18.551], [5.992, 4.42, 16.604], [3.964, 11.352, 20.762], [3.974, 1.519, 22.851], [5.975, 2.85, 22.872], [5.983, 4.371, 20.798], [3.986, 5.675, 16.876], [3.969, 7.113, 18.779], [5.978, 8.456, 18.767], [5.882, 9.852, 16.852], [3.835, 5.781, 20.749], [3.868, 7.032, 22.744], [5.977, 8.439, 22.733], [5.997, 9.864, 20.653], [0.044, 11.303, 24.712], [0.131, 1.53, 26.692], [2.013, 2.928, 26.655], [1.999, 4.313, 24.724], [0.038, 11.34, 28.718], [0.031, 1.543, 30.765], [1.997, 2.889, 30.594], [2.007, 4.296, 28.625], [0.037, 5.69, 24.696], [0.021, 7.128, 26.613], [2.017, 8.467, 26.632], [2.091, 9.831, 24.689], [0.165, 5.796, 28.593], [0.134, 6.979, 30.627], [1.996, 8.389, 30.595], [1.999, 9.736, 28.66], [3.935, 11.315, 24.704], [3.855, 1.441, 26.574], [5.966, 2.82, 26.594], [5.993, 4.409, 24.642], [3.961, 11.34, 28.679], [3.967, 1.542, 30.738], [5.996, 2.777, 30.813], [5.99, 4.399, 28.811], [3.96, 5.685, 24.697], [3.973, 7.092, 26.642], [5.97, 8.46, 26.643], [5.888, 9.937, 24.782], [3.832, 5.797, 28.635], [3.866, 6.996, 30.653], [5.999, 8.334, 30.547], [5.995, 9.853, 28.548]]}, "run_times": ["r²SCAN+rVV10 relaxation of a strained layer in VASP, 2 runs (32 atoms): 1,696 to 2,727 s each on 16 vCPUs (AMD EPYC, Intel Xeon).", "r²SCAN and HSE06 levels of a strained layer in VASP, 2 runs (32 atoms): 2,019 to 2,489 s each on 16 vCPUs (AMD EPYC).", "r²SCAN levels of a strained layer, without and with spin–orbit coupling, in VASP, 2 runs (32 atoms): 740 to 816 s each on 16 vCPUs (AMD EPYC, Intel Xeon).", "r²SCAN relaxation of the superlattice in VASP (128 atoms): 4,198 s on 60 vCPUs (AMD EPYC)."]}